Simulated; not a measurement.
{"property": "binding energies and charge levels of a defect pair", "host": "4H-SiC", "formula": "SiC", "space_group": "P6_3mc", "defect": "B on a site of C next to Ga on a site of Si", "symbol": "B_C–Ga_Si", "method": "The defects' values and the gaps are calculated by DFT, and not measured. The main ones are the hybrid HSE06's, with r²SCAN's beside them where those were obtained. The program is the DFT code, a plane-wave PAW code, at 420 eV, with one mean-value k-point in each supercell. In every functional the cell is held at r²SCAN's lattice, and the host's sites and the distances between them are r²SCAN's. At each charge r²SCAN relaxed many starts in the small cell (sites, bonds made or broken, spins and random moves), and the best of those in the main cell. HSE06 then relaxed the best few at the charges that might be stable, with further starts where a carrier might settle on one atom. In the main cell the lowest states' energies add r²SCAN's change from that k-point to a 2×2×2 mesh. Charged cells have Kumagai and Oba's correction (Phys. Rev. B 89, 195205), by our own code, with the static permittivity. Band edges are the perfect crystal's in the same functional, a hybrid's from a coarse mesh plus r²SCAN's change to a fine one, and they aren't shifted to the measured gap. As a check of the size, r²SCAN's lowest structures were relaxed again in the large cell. There is no spin–orbit coupling, dispersion term or vibrational energy. Each run's spin is collinear and fixed. Open shells with no net spin were tried only on dangling bonds in a covalent crystal, or where some moments had turned over by themselves. Holes on separate anions were mostly tried only with parallel spins, so their net spin is undecided.", "known_error": "Against 60 measured levels of pairs, most of them in Si and none a deep one in an oxide, this method's HSE06 missed by 0.09 eV on average and by at most 0.42, so close levels or spins may be in the wrong order, and 14 of the 60 came out metastable or at or beyond a band's edge. Against 18 measured binding energies HSE06 missed by 0.21 eV on average and by at most 0.74, nearly always binding too strongly. Other functionals' values weren't checked against measurements. Levels in wide-gap oxides and nitrides are probably less sure, since they move with the share of exact exchange. The large cell moved about 95% of r²SCAN's levels and bindings by 0.09 eV or less, though it tends to move a layered host's further. Searching 61 defects again, with three times the random moves, found a lower state in HSE06 for 5 of them, by 0.2 to 0.5 eV, and at 7 of 183 stable charges.", "definitions": "The two parts are nearest neighbours of their kinds of site, and an interstitial lies beside its partner or on an atom beside it. A binding energy is the separate parts' energy less the pair's, so it's positive where they attract. At a fixed charge the parts share it in the cheapest way that their counted states allow, which may leave a hole (h⁺) or an electron (e⁻) to the crystal. At a given Fermi level each has its own stable charge, and electrons come and go at that level. A neutral defect is the lowest of its neutral state and its charged ones with their carriers given to the crystal, at the band's edge or self-trapped. Each charge has the lowest sites, shape and spin that were found for it, so a level may join states on unlike sites. Levels are thermodynamic. Stable charges, structures and unlabelled values are HSE06's. A level at or just beyond an edge is of a localised state, and may lie inside the real gap, above all where HSE06's is too narrow. Another functional's values are for the same charges, from its own valence band, and may lie outside its own gap. They're left out where no such state was obtained in it, or its lowest isn't counted. A state isn't counted if a carrier has over 30% of its weight spread on the far half of the atoms, so shallow, hydrogen-like levels are missing, and such a donor or acceptor shows as charged across the gap. Nor is one in which the host breaks down at an extreme charge, by joining its anions with more holes than the parts bring or by further atoms leaving their sites, though most that have a milder charge's shape do count, as do most pairs with v_O at +2. Such states weren't searched in full. A state's energy is its cell's less the perfect cell's, with its electrons exchanged at the valence band's top and no reservoir for its atoms. Its nearest atoms are in Å from its middle. An atom's moment is the spin in its share of the cell, which can be a neighbour's dangling bond's. A small v is a vacancy.", "notes_with_values_in_HSE06_unless_they_name_another_method": ["Some of these results are doubtful; see the notes after them."], "band_gap_eV": {"HSE06": 3.14, "r2SCAN": 2.6}, "binding_energies": {"at_fixed_charge": [{"reaction": "B_C(0) + Ga_Si(0) → B_C–Ga_Si(0)", "binding_eV": {"HSE06": 1.23, "r2SCAN": 0.9}}, {"reaction": "B_C(0) + Ga_Si(-1) → B_C–Ga_Si(-1)", "binding_eV": {"HSE06": 0.43, "r2SCAN": 0.37, "r2SCAN_in_the_large_cell": 0.4}}, {"reaction": "B_C(-1) + Ga_Si(-1) → B_C–Ga_Si(-2)", "binding_eV": {"HSE06": -0.84, "r2SCAN": -0.82, "r2SCAN_in_the_large_cell": -0.79}}], "by_fermi_level_in_HSE06": [{"fermi_level": "the valence band's top", "reaction": "B_C(+1) + Ga_Si(0) + e⁻ → B_C–Ga_Si(0)", "binding_eV": {"HSE06": 1.14}}, {"fermi_level": "mid-gap", "reaction": "B_C(-1) + Ga_Si(-1) → B_C–Ga_Si(-1) + e⁻", "binding_eV": {"HSE06": -0.54}}, {"fermi_level": "the conduction band's bottom", "reaction": "B_C(-1) + Ga_Si(-1) → B_C–Ga_Si(-2)", "binding_eV": {"HSE06": -0.84}}], "between_neutral_defects_in_HSE06": {"binding_eV": {"HSE06": 1.23}, "with_their_carriers_in_the_crystal": []}, "further_apart_in_r2SCAN": {"charge": -2, "about": "Some pairings beyond nearest neighbours, on the nearest pair's kinds of site, each relaxed once at its spin, with no search. A negative energy means that it's bound more strongly.", "pairings": [{"sites_apart_Å": 3.61, "energy_above_the_nearest_pair_eV": {"r2SCAN": -0.47}}]}}, "stable_charges_in_HSE06": [0, -1, -2], "charge_transition_levels": [{"transition": "(0/-1)", "above_valence_band_eV": {"HSE06": 1.03, "r2SCAN": 0.64, "r2SCAN_in_the_large_cell": 0.63}, "below_conduction_band_in_HSE06_eV": 2.11}, {"transition": "(-1/-2)", "above_valence_band_eV": {"HSE06": 1.87, "r2SCAN": 1.53, "r2SCAN_in_the_large_cell": 1.5}, "below_conduction_band_in_HSE06_eV": 1.27}], "levels_at_or_just_beyond_an_edge_in_HSE06": [{"transition": "(+4/0)", "above_valence_band_eV": {"HSE06": 0.0, "r2SCAN": -0.44, "r2SCAN_in_the_large_cell": -0.41}, "below_conduction_band_in_HSE06_eV": 3.14}], "parts_alone": {"B_C": {"stable_charges_in_HSE06": [1, 0, -1], "charge_transition_levels": [{"transition": "(+1/0)", "above_valence_band_eV": {"HSE06": 0.09, "r2SCAN": -0.1, "r2SCAN_in_the_large_cell": -0.04}, "below_conduction_band_in_HSE06_eV": 3.05}, {"transition": "(0/-1)", "above_valence_band_eV": {"HSE06": 0.6, "r2SCAN": 0.34, "r2SCAN_in_the_large_cell": 0.31}, "below_conduction_band_in_HSE06_eV": 2.54}]}, "Ga_Si": {"stable_charges_in_HSE06": [0, -1], "charge_transition_levels": [{"transition": "(0/-1)", "above_valence_band_eV": {"HSE06": 0.23, "r2SCAN": 0.11}, "below_conduction_band_in_HSE06_eV": 2.91}]}}, "states": [{"method": "HSE06, with r²SCAN's change to the finer mesh in its energy", "charge": 4, "stable_for_fermi_levels_eV": null, "net_spin_μB": 0, "structure": "One Ga lies 0.50 Å from a 4-fold site of Si, with 3 C at 1.98 to 2.17 Å and 1 B at 2.27 Å. One B lies between the sites, with 3 C at 1.59 to 1.67 Å, 2 Si at 2.15 Å and 1 Ga at 2.27 Å. A 4-fold site of C is empty, 1.45 Å from the Ga and 3.43 Å from the B. Those two atoms are 2.27 Å apart.", "energy_eV": {"HSE06": -3047.657}, "of_which_Kumagai_Oba_correction_eV": 2.577}, {"method": "HSE06, with r²SCAN's change to the finer mesh in its energy", "charge": 3, "stable_for_fermi_levels_eV": null, "net_spin_μB": 1, "structure": "One Ga lies 0.43 Å from a 4-fold site of Si, with 3 C at 1.98 to 2.14 Å and 1 B at 2.26 Å. One B lies between the sites, with 3 C at 1.64 to 1.73 Å, 2 Si at 2.16 Å and 1 Ga at 2.26 Å. A 4-fold site of C is empty, 1.51 Å from the Ga and 3.45 Å from the B. Those two atoms are 2.26 Å apart. Its largest moments, in μB, are 0.40 on B.", "energy_eV": {"HSE06": -3046.99}, "of_which_Kumagai_Oba_correction_eV": 1.48}, {"method": "HSE06", "charge": 2, "stable_for_fermi_levels_eV": null, "net_spin_μB": 0, "structure": "One B lies on a 4-fold site of C, with 3 Si at 1.93 to 1.99 Å and 1 Ga at 2.36 Å. One Ga lies on a 4-fold site of Si, with 3 C at 1.93 to 1.97 Å and 1 B at 2.36 Å. Those two atoms are 2.36 Å apart.", "energy_eV": {"HSE06": -3047.337}, "of_which_Kumagai_Oba_correction_eV": 0.571}, {"method": "HSE06, with r²SCAN's change to the finer mesh in its energy", "charge": 1, "stable_for_fermi_levels_eV": null, "net_spin_μB": 1, "structure": "One B lies on a 4-fold site of C, with 3 Si at 1.93 to 1.99 Å and 1 Ga at 2.37 Å. One Ga lies on a 4-fold site of Si, with 3 C at 1.94 to 1.95 Å and 1 B at 2.37 Å. Those two atoms are 2.37 Å apart. Its largest moments, in μB, are 0.24 on B.", "energy_eV": {"HSE06": -3047.602}, "of_which_Kumagai_Oba_correction_eV": 0.171}, {"method": "HSE06, with r²SCAN's change to the finer mesh in its energy", "charge": 0, "stable_for_fermi_levels_eV": [0.0, 1.03], "net_spin_μB": 0, "structure": "One B lies on a 4-fold site of C, with 3 Si at 1.93 Å and 1 Ga at 2.37 Å. One Ga lies on a 4-fold site of Si, with 3 C at 1.95 Å and 1 B at 2.37 Å. Those two atoms are 2.37 Å apart.", "energy_eV": {"HSE06": -3047.649}, "of_which_Kumagai_Oba_correction_eV": 0, "nearest_atoms": ["B 0.00 -1.12 -0.40", "Ga 0.00 1.12 0.40", "Si -1.64 -1.74 0.39", "Si 0.00 -0.81 -2.30", "Si 1.64 -1.73 0.40", "C 1.64 1.85 -0.35", "C 0.00 0.92 2.34", "C -1.64 1.84 -0.36"], "next_state_found": {"method": "HSE06, with r²SCAN's change to the finer mesh in its energy", "higher_by_eV": {"HSE06": 0.11}, "net_spin_μB": 0, "structure": "One Ga lies on a 4-fold site of Si, with 3 C at 1.94 Å and 1 B at 2.42 Å. One B lies on a 4-fold site of C, with 3 Si at 1.92 to 1.93 Å and 1 Ga at 2.42 Å. Those two atoms are 2.42 Å apart."}}, {"method": "HSE06, with r²SCAN's change to the finer mesh in its energy", "charge": -1, "stable_for_fermi_levels_eV": [1.03, 1.87], "net_spin_μB": 1, "structure": "One B lies on a 4-fold site of C, with 3 Si at 1.91 Å and 1 Ga at 2.12 Å. One Ga lies on a 4-fold site of Si, with 3 C at 1.98 Å and 1 B at 2.12 Å. Those two atoms are 2.12 Å apart. Its largest moments, in μB, are 0.42 on B and 0.15 on Ga.", "energy_eV": {"HSE06": -3046.622}, "of_which_Kumagai_Oba_correction_eV": 0.145, "nearest_atoms": ["B 0.00 -1.00 -0.36", "Ga 0.00 1.00 0.36", "Si -1.60 -1.76 0.35", "Si 1.60 -1.75 0.36", "Si 0.00 -0.85 -2.26", "C 1.64 1.85 -0.35", "C -1.64 1.84 -0.36", "C 0.00 0.91 2.34"], "next_state_found": {"method": "HSE06, with r²SCAN's change to the finer mesh in its energy", "higher_by_eV": {"HSE06": 0.07}, "net_spin_μB": 1, "structure": "One B lies on a 4-fold site of C, with 3 Si at 1.91 Å and 1 Ga at 2.13 Å. One Ga lies on a 4-fold site of Si, with 3 C at 1.98 Å and 1 B at 2.13 Å. Those two atoms are 2.13 Å apart. Its largest moments, in μB, are 0.43 on B and 0.15 on Ga."}}, {"method": "HSE06, with r²SCAN's change to the finer mesh in its energy", "charge": -2, "stable_for_fermi_levels_eV": [1.87, 3.14], "net_spin_μB": 0, "structure": "One B lies on a 4-fold site of C, with 3 Si at 1.88 Å and 1 Ga at 1.98 Å. One Ga lies on a 4-fold site of Si, with 1 B at 1.98 Å and 3 C at 2.01 to 2.02 Å. Those two atoms are 1.98 Å apart.", "energy_eV": {"HSE06": -3044.756}, "of_which_Kumagai_Oba_correction_eV": 0.635, "nearest_atoms": ["B 0.00 -0.93 -0.33", "Ga 0.00 0.93 0.33", "Si 1.55 -1.76 0.33", "Si -1.55 -1.76 0.32", "Si 0.00 -0.87 -2.21", "C -1.64 1.88 -0.35", "C 1.65 1.88 -0.34", "C 0.00 0.93 2.35"], "next_state_found": {"method": "HSE06, with r²SCAN's change to the finer mesh in its energy", "higher_by_eV": {"HSE06": 0.04}, "net_spin_μB": 0, "structure": "One Ga lies on a 4-fold site of Si, with 1 B at 2.00 Å and 3 C at 2.01 to 2.02 Å. One B lies on a 4-fold site of C, with 3 Si at 1.88 Å and 1 Ga at 2.00 Å. Those two atoms are 2.00 Å apart."}}], "search": {"charges_tried": [-4, -3, -2, -1, 0, 1, 2, 3, 4, 5, 6], "r2SCAN_relaxations_in_the_small_cell": 590, "r2SCAN_relaxations_in_the_main_cell": 54, "HSE06_relaxations": 33}, "host_crystal": {"lattice": "relaxed in r²SCAN", "primitive_cell_Å": ["3.0775 0.0000 0.0000", "-1.5388 2.6652 0.0000", "0.0000 0.0000 10.0765"], "atoms_Å": ["Si 0.0000 0.0000 10.0762", "Si 0.0000 0.0000 5.0380", "Si 0.0000 1.7768 2.5194", "Si 1.5388 0.8884 7.5577", "C 0.0000 0.0000 1.8885", "C 0.0000 0.0000 6.9268", "C 0.0000 1.7768 4.4143", "C 1.5388 0.8884 9.4526"], "static_permittivity_in_r2SCAN_xx_yy_zz": [9.7, 9.7, 10.4], "supercells": {"small": {"atoms": 96, "nearest_image_Å": 10.7}, "main": {"atoms": 160, "nearest_image_Å": 12.3, "matrix": [[0, 4, 0], [2, -1, -1], [-5, -2, 0]], "k_point": [0.188, 0.145, 0.25]}, "large": {"atoms": 320, "nearest_image_Å": 15.9}}}, "notes_on_the_results": {"notes_with_values_in_HSE06_unless_they_name_another_method": ["B_C–Ga_Si(+4) is metastable: in r²SCAN the same atoms are 0.45 eV lower as another defect, which isn't counted and wasn't itself searched. There: One Ga lies 0.61 Å from a 4-fold site of C, with 1 B at 1.99 Å, 6 C at 2.45 to 3.14 Å and 3 Si at 2.46 to 2.54 Å. One B lies 0.69 Å from a 4-fold site of Si, with 3 C at 1.62 to 1.65 Å and 1 Ga at 1.99 Å. Those two atoms are 1.99 Å apart.", "B_C–Ga_Si(+4) has a charge correction of 2.6 eV, so its energy is less sure.", "B_C–Ga_Si(+4) fits a point charge poorly, so its correction may be off by 0.2 eV, by a rough estimate."]}, "run_times": ["search of many r²SCAN relaxations, four at a time, in the small cell, 15 runs (96 atoms): 326 to 1,329 s each on 16 vCPUs (AMD EPYC).", "r²SCAN relaxation, in the main cell, 56 runs: 28 to 129 s each on 8 vCPUs (AMD EPYC, Intel Xeon).", "HSE06 band edges, in the primitive cell (8 atoms): 8 s on 32 vCPUs (AMD EPYC).", "r²SCAN band edges, in the primitive cell, 2 runs (8 atoms): 6 to 10 s each on 32 vCPUs (AMD EPYC).", "HSE06 relaxation, in the main cell, 34 runs: 5 to 12 s each on one H100.", "r²SCAN single point, in the main cell on 2×2×2 k-points, 42 runs: 30 to 159 s each on 16 vCPUs (AMD EPYC, Intel Xeon).", "r²SCAN single point, in the main cell, 20 runs: 20 to 55 s each on 8 vCPUs (AMD EPYC).", "r²SCAN relaxation, in the large cell: 31 s on 32 vCPUs (AMD EPYC).", "r²SCAN relaxation, in the large cell, 4 runs: 5 to 7 s each on one H100."]}